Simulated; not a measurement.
{"defect": "interstitial H", "place": "5.5 Å into the amorphous La₂O₃ from interface 1, amorphous La₂O₃ under amorphous SiO₂", "stack": "amorphous La₂O₃ on amorphous SiO₂", "series": ["interstitial H in a stack of amorphous La₂O₃ on amorphous SiO₂, by its depth at interface 1, amorphous La₂O₃ under amorphous SiO₂"], "model": "The clean cell has 195 atoms and is 11.0 × 11.0 Å in the plane. It repeats 13 Å of amorphous La₂O₃ and 13 Å of amorphous SiO₂, with no vacuum. The periodic stack has 13 Å of amorphous La₂O₃ and 13 Å of amorphous SiO₂, with two abrupt interfaces and no hydrogen. Both glasses were melted and quenched together, with walls to keep their cations from mixing, on the learned potential NEP89, and then annealed on the learned potential PET-MAD, while a restraint kept the layers from polarising along the normal. This one was chosen from 8 that r²SCAN relaxed, by their energies, gaps, built-in fields and odd coordinations. r²SCAN aged it by keeping whichever of 280 local disturbances lowered it, and relaxed its atoms and its period at a fixed area. It is one model of many possible local structures.", "method": "Plane-wave PAW DFT in our DFT code, with waves that fade out about a cutoff of 510 eV and end at 561, the one k-point (¼, ¼, ¼) and 0.01 eV of Gaussian smearing. The meta-GGA r²SCAN and the screened hybrid HSE06 each relaxed all the atoms, at a fixed lattice. The learned potential PET-MAD, which knows no charge, relaxed 70 starts near this site and proposed 32 forms. Rough neutral single points, and then the relaxed states' orbitals, suggested which charges could be stable with the Fermi level between about -0.2 and 5.0 eV on HSE06's scale below. No charge past ±4 was tried, nor past ±2 in a cell that differs from the clean one only by an O atom or an added H. r²SCAN relaxed the likeliest forms, and some that were built by rule, with the charge +2, +1, 0 or −1. In each charge that it held, it also relaxed any new form among the lowest two that another learned potential found from those forms and 32 or more distortions. That search had two rounds, whose starts and forms are counted together, repeats included. The second had more and other distortions, and handed up to twice as many forms to r²SCAN. HSE06 relaxed the lowest of them and further starts, with the charge +2, +1, 0 or −1. Each charge's lowest state was then solved again, in every functional, with a free spin and a search for lower electronic states. A charge counts only if it stays at the defect. Its periodic images are removed by this study's own solution of Komsa and Pasquarello's model, with a Gaussian charge and a fitted dipole between layers of calculated permittivity, lined up at the far atoms. As a check, HSE06 relaxed each state again in a cell of twice the area, without that search. A layer's band edges are calculated apart, in the same functional on a k-mesh, and lined up by the potential at its inner atoms. They are the bulk material's, and lack a thin layer's confinement, though a monolayer's are those of the lone sheet. A crystal's have r²SCAN's shift from spin–orbit coupling, which nothing else has, and a glass's lie in the tails of its bands. No energy has vibrations or temperature.", "known_errors": "Against 10 measured levels of dangling bonds at Si and SiC under SiO₂, HSE06 was 0.58 eV off on average (28% of the gap). That failed our check, as it did no better between like cases than predicting no change. On Si its +1/0 levels were on average 0.31 eV too low (28%), and its 0/−1 levels 0.13 eV too high (12%). On SiC those of a C adatom over a second-layer C, which may not be the measured centre, were 2.01 eV too high (62%). Against 46 measured levels of main-group defects in bulk crystals, placed in the middle of such stacks' channels, HSE06 gave a value for 43, and was 0.13 eV off on average (7% of the gap). That missed our marks, but beat predicting no change between like cases. Against 24 measured levels of transition metals placed likewise, HSE06 was 0.18 eV off on average (13% of the gap). That passed our check. Against 9 measured levels in insulators, which are less surely assigned, HSE06 gave a value for 7, and was 0.54 eV off on average (8% of the insulator's calculated gap), mostly too low. That missed our marks, but beat predicting no change between like cases. Against 36 measured valence offsets at insulators, HSE06 was 0.73 eV off on average (36% of their size), mostly too low. That missed our marks, but beat predicting no change between like cases. HSE06's isotropic hyperfine couplings were a median of 22% from 9 measured ones. That missed our marks, but beat predicting no change between like cases. A 4×4 k-mesh moved r²SCAN's formation energies of seven defects by up to 0.03 eV (about 1%) in a stack on Si that is 12 Å wide, and a Si vacancy's by 0.18 eV (about 5%) in one of 11 Å. The search for forms had one round unless the method says two, and it can miss a lower one, above all in a glass. After one round, a harder search put some charge over 0.1 eV lower in r²SCAN in 18 of 70 random defects, by 0.55 eV on average (19% of those formation energies) and up to 1.3. After two, a third round did so in 8 of 50 others, by 0.47 eV on average (23% of those formation energies) and up to 1.0. A state with fewer than two unpaired electrons had our DFT code's light search for lower electronic states, and its standard one lowered none of 180 such states. In 139 defects, VASP's r²SCAN levels on the same structures differed by 0.02 eV on average (0.8% of the first layer's HSE06 gap).", "notes": ["In HSE06's charge 0 the H is no atom or hydride, but still a proton on an anion, and each electron beyond charge +1 lies on the stack's own atoms beside it.", "In a cell of twice the area, charge −1 relaxed to other bonds, which is part of its change there.", "In HSE06's charge +1 the atoms that have moved or rebonded reach nearly or right across the cell, so that form may need its own periodic images. ", "A level within about 1 eV of an edge of amorphous La₂O₃ may be that of a carrier which the glass traps by itself, beside the defect.", "In charge +1 it lies 5.3 Å into the amorphous La₂O₃ from interface 2, amorphous La₂O₃ over amorphous SiO₂.", "In charge −1 it lies 4.1 Å into the amorphous La₂O₃ from interface 1, amorphous La₂O₃ under amorphous SiO₂.", "In the cell of twice the area, the stack rearranged far from the defect in charge +2 and 0, so that gives no check."], "conventions": "Edges, levels and orbitals count from each functional's own valence edge of amorphous La₂O₃, where that layer comes nearest to the defect. A formation energy has the Fermi level there, and exchanges atoms with H₂ molecules. Atoms keep their numbers in the clean stack. The near atoms' places count from the defect's centre, with z across the layers. Each is at its periodic image nearest that, so a bond may cross the cell's edge. An IAO charge is an atom's charge in our DFT code's intrinsic atomic orbitals. A distortion includes any shift of whole layers against each other, which so small a cell can exaggerate.", "band_edges_eV": {"HSE06": {"amorphous La₂O₃": {"valence": 0.0, "conduction": 4.72}, "amorphous SiO₂": {"valence": -2.15, "conduction": 5.32}}, "HISS": {"amorphous La₂O₃": {"valence": 0.0, "conduction": 5.35}, "amorphous SiO₂": {"valence": -2.43, "conduction": 6.11}}, "TASK": {"amorphous La₂O₃": {"valence": 0.0, "conduction": 4.85}, "amorphous SiO₂": {"valence": -2.21, "conduction": 6.29}}, "r²SCAN": {"amorphous La₂O₃": {"valence": 0.0, "conduction": 3.73}, "amorphous SiO₂": {"valence": -1.93, "conduction": 4.43}}}, "lowest held charges as the Fermi level rises through the gap of amorphous La₂O₃": {"HSE06": ["+2 (with carriers in a trap beside the site)", "+1", "−1"], "HISS": ["+2 (with carriers in a trap beside the site)", "+1", "−1"], "TASK": ["+1", "−1"], "r²SCAN": ["+1", "−1"]}, "U = E(q+1) + E(q−1) − 2E(q), in eV, by q": {"0": {"HSE06": -2.32, "HISS": -2.44, "TASK": -2.66, "r²SCAN": -2.31}}, "agreement_of_the_functionals": {"formation_energies_of_one_sign": "4 of 4"}, "run_times": ["r²SCAN relaxation in our DFT code, 35 runs (195 to 196 atoms): 94 to 3,361 s each on 16 vCPUs (AMD EPYC, AMD EPYC 9755, Intel Xeon, Intel Xeon 6975P-C, Intel Xeon Platinum 8488C).", "search of the defect's forms with the learned potential PET-MAD, 2 runs (196 atoms): 201 to 314 s each on 16 vCPUs (AMD EPYC, Intel Xeon).", "r²SCAN single point with a search for lower states in our DFT code, 7 runs (195 to 196 atoms): 114 to 572 s each on 16 vCPUs (AMD EPYC, Intel Xeon).", "r²SCAN rough single points on the proposed forms in our DFT code, 8 runs (196 atoms): 106 to 633 s each on 16 vCPUs (AMD EPYC, Intel Xeon).", "relaxations with a learned potential, and not DFT, 8 runs (196 atoms): 7 to 31 s each on one shared H100.", "HSE06 relaxation in our DFT code, 7 runs (195 to 196 atoms): 438 to 4,244 s each on 16 vCPUs (AMD EPYC, Intel Xeon).", "HSE06 single point with a search for lower states in our DFT code (195 atoms): 28 s on one H200.", "HSE06 relaxation in our DFT code, 7 runs (196 to 391 atoms): 30 to 162 s each on one H100.", "HSE06 single point with a search for lower states in our DFT code, 7 runs (196 atoms): 31 to 40 s each on one H100.", "HISS single point with a search for lower states in our DFT code, 4 runs (196 atoms): 44 to 46 s each on one H100.", "HISS single point with a search for lower states in our DFT code (195 atoms): 43 s on one H200.", "TASK single point with a search for lower states in our DFT code, 4 runs (196 atoms): 12 to 13 s each on one H100.", "TASK single point with a search for lower states in our DFT code (195 atoms): 116 s on 16 vCPUs (AMD EPYC).", "r²SCAN relaxation in our DFT code (195 atoms): 14 s on one H100."]}